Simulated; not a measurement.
{"step": "CH3CH2I* → C2H5* + I*", "covered_by": "dmbd*, 2 in the cell, or 1.3 a nm²", "abbreviations": {"dmbd": "2,3-dimethylbutadiene, C6H10"}, "face": "Ru(0001)", "about": "Part of a network of reactions for the thermal atomic layer deposition of Ru on itself. The slab was cut from the crystal at rev-vdW-DF2's lattice (a = 2.711, c = 4.276 Å), and is 6.4 Å thick, with its lowest 50% of atoms held. In rev-vdW-DF2's tests of this slab with Cl, CO and an adatom, a finer k-mesh than the energies' moved an energy of adsorption by up to 0.01 eV (0.5%), a wider cell (where the site was the same) by 0.01 eV (0.6%), and more held layers by 0.07 eV (3.3%), where the percentages are of those energies' mean size.", "method": "Plane-wave PAW DFT in our DFT code. rev-vdW-DF2 made the structures and vibrations, from starts that learned potentials proposed, and r²SCAN+rVV10, optB88-vdW and RPBE are single points on those structures. optB88-vdW is close kin to rev-vdW-DF2, so their agreement shows little. RPBE has no dispersion, so it binds large fragments too weakly, to the slab and to each other. A star marks what is adsorbed. Energies are electronic, with no zero-point energy unless they say so. PET-MAD ran with D3 dispersion. The slab is Ru100, with its lowest 50 atoms held, in a cell of 1.59 nm² by 25 Å, with a dipole correction. Its k-mesh is 2×2 shifted for structures and 3×3 shifted for energies, which are extrapolated from a Gaussian smearing of 0.2 eV. Each energy had a search for lower electronic states. rev-vdW-DF2's also tested for a magnet, and the other methods have spin only where it found one. In a bond or a structure the slab's atoms are marked (s) and the layer's (l), and z is from the slab's highest atom under the layer alone. Atoms count as bonded within 1.22 times the sum of their covalent radii plus 0.1 Å, and hollows of different stacking aren't told apart. Wavenumbers are with the slab held still, so by the reduced mass the stretch of a bond to one of its atoms is too low, by up to about half where that atom is much the lighter. The layer is held still too, so the stretch of a heavy atom's bond to one of its light atoms can be several times too low. The layer's copies are spectators, and whatever the equation names is added to them. Every structure has that same count, which stay whole on the slab but are arranged anew, and its energy is taken against the layer alone, as its own search arranged it, which needn't be the lowest way. What is added can squeeze the spectators into the rest of a small cell, which can cost more than on a wide face at this coverage. Only a metal atom that is added, bare or in a complex, may bond to spectators, and not if one of its ligands is their like. Any other bond to one counts as another species, and so as another step. Whether such a layer would form, or last at a process's temperature, isn't tested here. Each reactant and product is at its lowest found, in a cell of its own with the whole layer.", "the_layer_alone_in_rev-vdW-DF2": {"copies_by_their_bonds": {"C to 1 Ru (×2); C to 2 Ru; C to 3 Ru; H to 1 Ru (×2)": 1, "C to 1 Ru (×3); C to 3 Ru": 1}}, "search": "The learned potential PET-MAD began 18 scans and 40 guesses with the bonds half made, tried tops in 112 further arrangements of the spectators, and refined the lowest. DFT tried 3 of its lowest paths, and a lower one may exist. Moves between sites, of the spectators too, are taken to be faster than the step.", "known_errors": ["Against 15 barriers of small molecules on Ru, Rh, Ir and NiAl, derived from measurements (three are those of functionals that match molecular beams, one of them RPBE), the mean absolute error was 0.41 eV (46% of the mean size) in rev-vdW-DF2, 0.50 (55%) in r²SCAN+rVV10, 0.35 (39%) in optB88-vdW and 0.16 (18%) in RPBE. On average rev-vdW-DF2 put the 7 from the gas 0.56 eV (77%) too low, the 5 splittings on the surface 0.29 eV (31%) too low and the 3 recombinations 0.28 eV (22%) too high. In rev-vdW-DF2, 29 differences between them of over 0.2 eV (0.87 on average) were 58% off, and 86% had the right sign. So rev-vdW-DF2 missed our pass mark (0.2 eV and 25%, with differences under 50% off and 85% right in sign). RPBE met it. Trends between faces are barely tested. No measured case had a halogen, a precursor or a large ligand, or was on Mo or a silicide.", "That check is of clean faces. Among spectators only two values were checked, water's binding among O on Ru and CO's barrier to burning among O on Rh (with 0.44 of a layer, against the measured 0.5), and the mean absolute error was 0.18 eV (20% of the mean size) in rev-vdW-DF2, 0.33 (37%) in r²SCAN+rVV10, 0.18 (21%) in optB88-vdW and 0.27 (30%) in RPBE. These are too few for a pass.", "A lower arrangement may exist. A fragment that is no step's reactant has seldom had such a start.", "Of 161 random states and tops on covered faces, a search twice as long from another seed found one lower by over 0.1 eV for 29 (18%), by 1.12 eV at most, and only a higher one for 25. It found one for 1 of the 2 that had none.", "In 14 random cases with no spin in the narrower cells, VASP's r²SCAN+rVV10 gave the saddles' heights over their two ends within 0.008 eV of this program's on average (1.0% of their mean size), and 0.04 eV at worst."], "outcome": "The top is a saddle that was converged on DFT's forces, with a negative curvature along its mode. DFT relaxations from its two sides gave the structures before and after it. Those could stop at 0.05 eV/Å, so either may be a shelf and no true minimum.", "top_above_the_reactants_eV": {"covered": {"rev-vdW-DF2": 0.16, "r²SCAN+rVV10": 0.19, "optB88-vdW": 0.16, "RPBE": 0.23, "range": "0.07 eV, 38% of their mean size (0.03 eV without RPBE)"}, "clean": {"rev-vdW-DF2": 0.1, "r²SCAN+rVV10": 0.13, "optB88-vdW": 0.11, "RPBE": 0.16}}, "top_above_the_free_molecule_eV": {"covered": {"rev-vdW-DF2": -1.12, "r²SCAN+rVV10": -1.27, "optB88-vdW": -1.13, "RPBE": -0.03, "range": "1.24 eV, 140% of their mean size (0.15 eV without RPBE)", "signs": "too near zero to tell"}, "clean": {"rev-vdW-DF2": -1.33, "r²SCAN+rVV10": -1.51, "optB88-vdW": -1.28, "RPBE": -0.28}}, "top_above_the_products_eV": {"covered": {"rev-vdW-DF2": 1.66, "r²SCAN+rVV10": 1.9, "optB88-vdW": 1.54, "RPBE": 1.38, "range": "0.52 eV, 32% of their mean size (0.36 eV without RPBE)"}, "clean": {"rev-vdW-DF2": 1.74, "r²SCAN+rVV10": 1.97, "optB88-vdW": 1.63, "RPBE": 1.49}}, "reaction_energy_eV": {"covered": {"rev-vdW-DF2": -1.5, "r²SCAN+rVV10": -1.7, "optB88-vdW": -1.38, "RPBE": -1.15, "range": "0.55 eV, 38% of their mean size (0.32 eV without RPBE)", "signs": "agree"}, "clean": {"rev-vdW-DF2": -1.63, "r²SCAN+rVV10": -1.84, "optB88-vdW": -1.51, "RPBE": -1.32}}, "rise_of_the_top_from_the_clean_face_eV": {"rev-vdW-DF2": 0.21, "r²SCAN+rVV10": 0.24, "optB88-vdW": 0.15, "RPBE": 0.25, "range": "0.10 eV, 47% of their mean size (0.09 eV without RPBE)", "signs": "agree"}, "rates": {"about": "By transition-state theory, at kT/h over the highest in free energy of the top and the two sides, with no tunnelling, diffusion or count of equivalent paths. Where two fragments meet, a constant is per site, and is to be multiplied by both coverages. The adsorbate's atoms vibrate harmonically on a rigid slab, with imaginary modes and those under 50 cm⁻¹ raised to that, which understates the entropy of what is loosely bound. They leave out the layer's own vibrations and the entropy of its arrangements.", "°C": [200, 300, 400], "forward": {"rev-vdW-DF2_zero_point_change_to_the_top_eV": -0.09, "rev-vdW-DF2_prefactor_over_the_top_at_300_°C_per_s": "5.3e+12", "log10_rate_constant_per_s": {"rev-vdW-DF2": [11.9, 12.1, 12.2], "r²SCAN+rVV10": [11.6, 11.8, 12.0], "optB88-vdW": [11.9, 12.1, 12.2], "RPBE": [11.2, 11.5, 11.7], "range": [0.7, 0.6, 0.5], "range_without_RPBE": [0.3, 0.3, 0.2]}}, "backward": {"rev-vdW-DF2_zero_point_change_to_the_top_eV": -0.04, "rev-vdW-DF2_prefactor_over_the_top_at_300_°C_per_s": "3.0e+13", "log10_rate_constant_per_s": {"rev-vdW-DF2": [-3.9, -0.8, 1.4], "r²SCAN+rVV10": [-6.4, -2.9, -0.4], "optB88-vdW": [-2.6, 0.2, 2.2], "RPBE": [-0.9, 1.6, 3.5], "range": [5.5, 4.5, 3.9], "range_without_RPBE": [3.8, 3.1, 2.6]}}, "from_the_gas": {"about": "Of an ideal gas that is trapped at every collision, and then either leaves or takes this step, on 15 sites a nm². It assumes a free way to where the path begins, which may be a ready hole in the layer, so the real chance may be orders of magnitude lower.", "collisions_per_site_and_s_at_10_Pa": [6500.0, 5900.0, 5400.0], "log10_chance_per_collision_if_the_way_in_is_free": {"rev-vdW-DF2": [0.0, 0.0, 0.0], "r²SCAN+rVV10": [0.0, 0.0, 0.0], "optB88-vdW": [0.0, 0.0, 0.0], "RPBE": [-2.7, -2.7, -2.7], "range": [2.7, 2.7, 2.7], "range_without_RPBE": [0.0, 0.0, 0.0]}}}, "in_rev-vdW-DF2": {"apart": {"CH3CH2I*": "I to 3 Ru", "C2H5*": "C to 3 Ru; H to 1 Ru (×2)", "I*": "I to 3 Ru"}, "along_the_path": {"before": {"eV_against_the_top_on_the_structures_mesh": -0.16, "parting_C5–I8_Å": 2.3, "bonded": "I to 3 Ru"}, "top": {"eV_against_the_top_on_the_structures_mesh": 0.0, "parting_C5–I8_Å": 2.71, "bonded": "I to 3 Ru"}, "after": {"eV_against_the_top_on_the_structures_mesh": -1.02, "parting_C5–I8_Å": 3.86, "bonded": "H to 3 Ru; I to 3 Ru"}}, "at_the_top": {"bonds_to_the_slab_Å": {"I8–Ru(s)": [2.67, 2.74, 2.92]}, "own_bonds_Å": {"C1–H2": 1.17, "C1–H3": 1.1, "C1–H4": 1.1, "C1–C5": 1.46, "C5–H6": 1.09, "C5–H7": 1.09}, "bader_charge_e": -0.11, "bader_charges_e": {"C1": -0.01, "H2": 0.0, "H3": 0.01, "H4": 0.02, "C5": -0.11, "H6": 0.03, "H7": 0.02, "I8": -0.07}, "work_function_eV": {"the_layer_alone": 4.05, "with_it": 3.81}, "wavenumbers_cm-1": "80i 43 49 69 77 124 138 229 280 571 743 837 960 1064 1146 1220 1327 1396 1431 2079 2947 3015 3045 3136", "to_the_nearest_spectators_Å": ["H3–H(l) 2.84", "I8–H(l) 4.00"], "structure_Å": "C1 0.00 0.00 3.09; H2 -0.22 -0.10 1.94; H3 -0.79 0.68 3.45; H4 0.98 0.50 3.11; C5 0.00 -1.30 3.75; H6 0.94 -1.85 3.84; H7 -0.75 -1.51 4.52; I8 -1.12 -3.18 2.16; Ru(s) -2.69 -4.18 -0.09; Ru(s) 0.07 -4.19 -0.08; Ru(s) -1.32 -1.80 -0.12; H(l) -0.98 2.96 1.77; H(l) -4.46 -1.06 2.78"}}, "notes": ["Some of the clean face's values are from a cell of another width.", "Past the top further bonds part, to give C2H4* + H* + I*, so the path doesn't end at the equation's products."], "doubts": ["The barrier to getting through the layer from the gas has no estimate here, and may be what limits this step."], "run_times": ["a search for a fragment's layers with the learned potential PET-MAD (212 atoms): 4,407 s on 16 vCPUs (AMD EPYC).", "anneals by molecular dynamics, and relaxations with a learned potential, and not DFT (132 atoms): 113 s on one shared H100.", "relaxations with a learned potential, and not DFT (132 atoms): 1 s on one shared H100.", "rev-vdW-DF2 relaxation of a slab in our DFT code, 4 runs (132 atoms): 158 to 423 s each on 16 vCPUs (AMD EPYC).", "a run of our DFT code that needed more memory (132 atoms): 815 s on 16 vCPUs (AMD EPYC).", "rev-vdW-DF2 single point on a slab in our DFT code, with a search for lower electronic states (132 atoms): 463 s on 32 vCPUs (AMD EPYC).", "a search for a fragment's poses with the learned potential PET-MAD (108 atoms): 499 s on 16 vCPUs (AMD EPYC).", "a search for a step's saddles with the learned potential PET-MAD, 2 runs (108 to 140 atoms): 1,886 to 2,086 s each on 16 vCPUs (AMD EPYC, Intel Xeon).", "a search for a fragment's poses among spectators with the learned potential PET-MAD (140 atoms): 921 s on 16 vCPUs (Intel Xeon).", "rev-vdW-DF2 search for a saddle and its ends in our DFT code, with the learned potential PET-MAD choosing the steps (140 atoms): 4,580 s on 16 vCPUs (Intel Xeon).", "r²SCAN+rVV10 single point on a slab in our DFT code, with a search for lower electronic states, 2 runs (132 to 140 atoms): 349 to 538 s each on 16 vCPUs (AMD EPYC, Intel Xeon).", "optB88-vdW single point on a slab in our DFT code, with a search for lower electronic states, 2 runs (132 to 140 atoms): 102 to 121 s each on 16 vCPUs (AMD EPYC).", "RPBE single point on a slab in our DFT code, with a search for lower electronic states, 2 runs (132 to 140 atoms): 95 to 103 s each on 16 vCPUs (AMD EPYC, Intel Xeon).", "rev-vdW-DF2 single point on a slab in our DFT code, with a search for lower electronic states, 2 runs (132 to 140 atoms): 83 to 1,203 s each on 16 vCPUs (AMD EPYC, Intel Xeon).", "rev-vdW-DF2 force constants of an adsorbate by finite differences in our DFT code, 2 runs (140 atoms): 1,143 to 1,305 s each on 16 vCPUs (AMD EPYC, Intel Xeon)."]}